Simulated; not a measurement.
{"title": "Si₂H₆(g) → Si₂H₅* + H*, at the two atoms of one dimer (bare Ge and bare Ge) on Ge(001)-2×1, strained by +1.5% in its plane", "sort": "dissociative adsorption", "process": "epitaxy on Ge from the vapour, or its doping, pretreatment or contamination", "equation": "Si₂H₆(g) → Si₂H₅* + H*", "surface": "Ge(001)-2×1, strained by +1.5% in its plane: rows of dimers, eight to a cell. It is clean. The site is the two atoms of one dimer (Ge and Ge), which are bare. In the equation, * marks a group on the surface.", "molecules": ["disilane"], "series": [{"series": "dissociative adsorption, as the strain changes (reaction: Si₂H₆(g) → Si₂H₅* + H*; crystal: Ge; face: (001)-2×1; cover of the other sites: none; at the two atoms of one dimer (bare Ge and bare Ge))", "what_changes": "the strain", "here": "strained by +1.5% in its plane"}, {"series": "dissociative adsorption, as the crystal changes (reaction: Si₂H₆(g) → Si₂H₅* + H*; face: (001)-2×1; cover of the other sites: none; site: the two atoms of one dimer; strain: strained by +1.5% in its plane)", "what_changes": "the crystal", "here": "Ge, at the two atoms of one dimer (bare Ge and bare Ge)"}, {"series": "dissociative adsorption, as the reaction changes (crystal: Ge; face: (001)-2×1; cover of the other sites: none; strain: strained by +1.5% in its plane; at the two atoms of one dimer (bare Ge and bare Ge))", "what_changes": "the reaction", "here": "Si₂H₆(g) → Si₂H₅* + H*"}], "method": {"slab": "The slab has 7 atomic layers, and was built, before its strain, at the bulk's r²SCAN+rVV10 lattice constants. Its lowest two layers are held, as is the underside's ending of H. The top's reconstruction and cover were chosen, and weren't tested against others. For this record DFT relaxed all but the 64 held atoms of the slab's 144 (Ge₁₁₂H₃₂), in a periodic cell of 16.24 by 16.24 Å at 90° (2.64 nm²) that is 27.5 Å high.", "dft": "Plane-wave PAW DFT in our DFT code, with a cutoff of 510 eV (around which the plane waves fade out), the single k-point (0.25, 0.25), Gaussian smearing of 0.02 eV and a dipole correction. Each gas is one molecule in a box, at the same cutoff. Structures were converged on r²SCAN+rVV10's own forces, to 0.03 eV/Å unless a doubt says otherwise, by our optimiser, in which a learned potential only chooses the next point. Each energy is then a single point with a search for lower electronic states, magnetic ones included. The values in HSE06-D3(BJ), rev-vdW-DF2 and RPBE are such single points on r²SCAN+rVV10's structures, and not those methods' own minima or saddles. RPBE has no dispersion term, so can put a state that dispersion binds, as it does a large adsorbed molecule, far too high.", "search": "Paths were searched with the potential PET-MAD (PET-MAD-S 1.6, learned from r²SCAN without spin), with D3(BJ) added. From 2 choices of reacting atoms it relaxed 257 poses with the bonds half made, tried to climb from 43 of them to saddles, and drove the bonds from 20 other starts, and found 21 paths, repeats included. Some of those tries were on this slab with its other bare atoms of group IV capped by H, since the potential can let them catch the fragments. A saddle from there was only a first guess on the bare slab. 3 of the lowest paths were then tried in DFT. The record gives one that runs downhill from the gas if there is one, and otherwise the lowest, preferring those without side reactions. Each saddle has a negative curvature in DFT, and was followed down on both sides. A lower path, or another reaction altogether, may exist. Any barrier between the gas and the path's start wasn't searched for in DFT.", "zero_point_terms": "They are harmonic, from the vibrations of 14 atoms at and around the reacting bonds, with all the others held. Each is for r²SCAN+rVV10's own states, and needn't suit a method whose value is between others.", "warnings": "The optimiser's points go through the program's interface for dynamics, which can warn of a trajectory's energy whenever the search jumps to an unrelated structure. A real change of electronic state at a given structure shows against its single point, and is then listed as a doubt."}, "known_errors": ["This sort of step missed our check against measurements. Against 3 measured activation energies of hydrides' and HCl's sticking on Si(001) and Ge(001), with zero-point terms added and the lowest of our mechanisms for each, r²SCAN+rVV10 was off by 0.33 eV on average (98% of their mean size), and too low in each. On the same structures the error was 0.26 eV (77%) in HSE06-D3(BJ), 0.21 eV (62%) in rev-vdW-DF2, 0.19 eV (57%) in RPBE. An apparent activation energy of sticking is only a rough measure of the saddle's energy from the gas.", "In 94 random steps of this kind, a second search with two to four times the tries found a path more than 0.1 eV lower, or one with no barrier, in 6, where barriers averaged 1.0 eV. Six slower ones hadn't ended, and neither search can find a mechanism that wasn't among its routes.", "On our structures, mostly of non-metals, VASP's single points repeated 133 of r²SCAN+rVV10's barriers to 0.008 eV on average (1% of their mean size), and 159 reaction energies to 0.012 eV (1%). A finer k-mesh moved such values by under 0.01 eV on average (under 1%), and by 0.17 eV at most.", "Energies are electronic ones, extrapolated to no smearing, with no zero-point, thermal or entropy terms and no spin–orbit coupling. They hold for this slab and coverage, and the slab's size wasn't varied for this case."], "reacting_bonds": {"site_and_mechanism": "Si₂H₅ goes to a surface Ge atom and H to the other", "bonds_to_form": ["Si146–Ge12", "H147–Ge11"], "bonds_to_break": ["Si146–H147"]}, "outcome": "One saddle was found on the path.", "values": [{"quantity": "barrier", "definition": "The energy of the saddle less that of the adsorbed complex. The path itself starts 0.09 eV above the latter, and no barrier between those two was calculated.", "eV": {"r²SCAN+rVV10": 0.46, "HSE06-D3(BJ)": 0.6, "rev-vdW-DF2": 0.55, "RPBE": 0.3}, "agreement": "The slab's 3 methods with dispersion span 0.14 eV, or 30% of r²SCAN+rVV10's value.", "zero_point_term_to_add_eV": {"r²SCAN+rVV10": -0.04}}, {"quantity": "saddle's energy from the gas", "definition": "The energy of the saddle less that of the reactants apart. It's negative where the saddle lies below the gas's level.", "eV": {"r²SCAN+rVV10": -0.09, "HSE06-D3(BJ)": -0.15, "rev-vdW-DF2": 0.11, "RPBE": 0.67}, "agreement": "The slab's 3 methods with dispersion disagree on the sign, and span 0.26 eV. RPBE, without dispersion, has the opposite sign to r²SCAN+rVV10.", "zero_point_term_to_add_eV": {"r²SCAN+rVV10": -0.02}}, {"quantity": "reverse barrier", "definition": "The energy of the saddle less that of the path's end.", "eV": {"r²SCAN+rVV10": 1.71, "HSE06-D3(BJ)": 1.8, "rev-vdW-DF2": 1.52, "RPBE": 1.46}, "agreement": "The slab's 3 methods with dispersion span 0.28 eV, or 16% of r²SCAN+rVV10's value.", "zero_point_term_to_add_eV": {"r²SCAN+rVV10": -0.05}}, {"quantity": "largest rise", "definition": "Each method's own largest rise from one state to a later one, between the reactants and the products, among the states that it calculated. In r²SCAN+rVV10 it's from the adsorbed complex to the saddle.", "eV": {"r²SCAN+rVV10": 0.46, "HSE06-D3(BJ)": 0.6, "rev-vdW-DF2": 0.55, "RPBE": 0.67}, "agreement": "The slab's 3 methods with dispersion span 0.14 eV, or 30% of r²SCAN+rVV10's value.", "zero_point_term_to_add_eV": {"r²SCAN+rVV10": -0.04}}, {"quantity": "adsorption energy", "definition": "The energy of the adsorbed complex less that of the reactants apart. It's negative where the gas binds, before it reacts. Only places near the reacting sites were searched.", "eV": {"r²SCAN+rVV10": -0.55, "HSE06-D3(BJ)": -0.75, "rev-vdW-DF2": -0.45, "RPBE": 0.37}, "agreement": "The slab's 3 methods with dispersion agree on the sign, and span 0.30 eV, or 55% of r²SCAN+rVV10's value. RPBE, without dispersion, has the opposite sign to r²SCAN+rVV10.", "zero_point_term_to_add_eV": {"r²SCAN+rVV10": 0.02}}, {"quantity": "reaction energy", "definition": "The energy of the path's end less that of the reactants apart. It's negative where the step releases energy. The product is the minimum in which this path ends, and may not be the lowest.", "eV": {"r²SCAN+rVV10": -1.8, "HSE06-D3(BJ)": -1.95, "rev-vdW-DF2": -1.41, "RPBE": -0.79}, "agreement": "The slab's 3 methods with dispersion agree on the sign, and span 0.54 eV, or 30% of r²SCAN+rVV10's value. RPBE, without dispersion, has the same sign as r²SCAN+rVV10.", "zero_point_term_to_add_eV": {"r²SCAN+rVV10": 0.02}}], "rate_constants": {"about": "log₁₀ of rates in s⁻¹ over one saddle at one site, by harmonic transition-state theory. Each takes its method's energies, and r²SCAN+rVV10's quantum vibrations of the atoms that the zero-point terms cover, with those under 50 cm⁻¹ raised to that. The spread is that of the methods with dispersion. It isn't the whole error, since tunnelling, other paths, anharmonic motion and the other atoms' entropy are left out. None is given where a barrier is too low for the theory, or from a molecule that the method binds by under 3kT. They haven't been checked against measurements, and aren't rates of growth or etching.", "tables": [{"of": "From the gas over the saddle. It's for a free site and an ideal gas at 1 Torr, and holds while adsorbed molecules mostly desorb again. None is given where they would mostly fill the site.", "rates": [{"celsius": 300, "log10_per_second": {"r²SCAN+rVV10": 2.0, "HSE06-D3(BJ)": 2.6, "rev-vdW-DF2": 0.3, "RPBE": -4.6}, "spread_in_decades": 2.3}, {"celsius": 400, "log10_per_second": {"r²SCAN+rVV10": 2.0, "HSE06-D3(BJ)": 2.4, "rev-vdW-DF2": 0.5, "RPBE": -3.7}, "spread_in_decades": 1.9}, {"celsius": 500, "log10_per_second": {"r²SCAN+rVV10": 1.9, "HSE06-D3(BJ)": 2.3, "rev-vdW-DF2": 0.7, "RPBE": -3.0}, "spread_in_decades": 1.6}]}, {"of": "From the adsorbed complex over the saddle. The molecule can desorb instead, so this doesn't rank gases by how readily they react.", "rates": [{"celsius": 300, "log10_per_second": {"r²SCAN+rVV10": 8.4, "HSE06-D3(BJ)": 7.2, "rev-vdW-DF2": 7.6, "RPBE": null}, "spread_in_decades": 1.2}, {"celsius": 400, "log10_per_second": {"r²SCAN+rVV10": 8.9, "HSE06-D3(BJ)": 7.9, "rev-vdW-DF2": 8.3, "RPBE": null}, "spread_in_decades": 1.0}, {"celsius": 500, "log10_per_second": {"r²SCAN+rVV10": 9.4, "HSE06-D3(BJ)": 8.5, "rev-vdW-DF2": 8.8, "RPBE": null}, "spread_in_decades": 0.9}]}, {"of": "Backwards from the path's end over the saddle.", "rates": [{"celsius": 300, "log10_per_second": {"r²SCAN+rVV10": -1.9, "HSE06-D3(BJ)": -2.7, "rev-vdW-DF2": -0.2, "RPBE": 0.3}, "spread_in_decades": 2.5}, {"celsius": 400, "log10_per_second": {"r²SCAN+rVV10": 0.3, "HSE06-D3(BJ)": -0.3, "rev-vdW-DF2": 1.8, "RPBE": 2.2}, "spread_in_decades": 2.1}, {"celsius": 500, "log10_per_second": {"r²SCAN+rVV10": 2.0, "HSE06-D3(BJ)": 1.4, "rev-vdW-DF2": 3.2, "RPBE": 3.6}, "spread_in_decades": 1.8}]}]}, "notes": ["HSE06-D3(BJ)'s values are less sure, since the program warned of the adsorbed complex (dispersion reference change)."], "states": {"about": "All of these are r²SCAN+rVV10's, unless a key names another method. An atom's number is its place in the cell, and a bonded neighbour is any atom within about 1.3 times the sum of the covalent radii, which at a saddle can be a mere contact. Energies count from the surface before the step, with any arriving gas far away. An imaginary wavenumber is from DFT's curvature along a direction that the optimiser's model gave, so its size is a lower limit. Stiff vibrations are the harmonic ones above 1300 cm⁻¹, of the atoms around the reacting bonds alone. Bader's charges are left out where their basins were doubtful, and on a slab with covalent bonds between like atoms, where their signs can mislead. Löwdin's are on another scale, and are too positive by the electrons that their orbitals miss, as their mean shows. A slab's gap and edges are those of the whole thin slab at its k-points, surface states and underside included, so they aren't the material's own. Those points omit Γ, so they can overstate even the slab's gap, and serve only to compare states. Where a molecule has no bound empty level, its LUMO is a state of its box. The dipole is the whole cell's, and is positive where its positive end is on top.", "in_order": [{"state": "the surface before the step", "is": "a minimum", "bonded_neighbours_Å": {"Ge11": "Ge23 2.46, Ge27 2.46, Ge12 2.54", "Ge12": "Ge11 2.54, Ge24 2.54, Ge28 2.54"}, "loewdin_charges_e": {"Ge11": 0.2, "Ge12": -0.09, "mean of all atoms": 0.03}, "gap_eV": {"r²SCAN+rVV10": 0.62, "HSE06-D3(BJ)": 0.96}, "band_edges_from_the_vacuum_eV": {"r²SCAN+rVV10": {"highest_filled": -5.13, "lowest_empty": -4.51}, "HSE06-D3(BJ)": {"highest_filled": -5.22, "lowest_empty": -4.25}}, "dipole_e_Å": -0.1}, {"state": "the arriving gas", "is": "a molecule of Si₂H₆", "lengths_Å": {"Si146–H147": 1.48}, "stiff_vibrations_per_cm": [2209, 2214, 2215, 2216, 2224, 2225], "bonded_neighbours_Å": {"Si146": "H149 1.48, H148 1.48, H147 1.48, Si145 2.34", "H147": "Si146 1.48"}, "loewdin_charges_e": {"Si146": 0.4, "H147": -0.07, "mean of all atoms": 0.05}, "homo_lumo_gap_eV": {"r²SCAN+rVV10": 7.19, "HSE06-D3(BJ)": 7.45}}, {"state": "the adsorbed complex", "is": "a minimum off the path, the lowest that was found with the gas whole, which may lie at another site", "energy_eV": -0.55, "lengths_Å": {"Si146–H147": 1.48, "H148–Ge8": 1.95, "Si146–Ge8": 3.08}, "stiff_vibrations_per_cm": [1751, 2209, 2215, 2222, 2230, 2241], "bonded_neighbours_Å": {"Ge8": "H148 1.95, Ge20 2.49, Ge24 2.49, Ge7 2.59", "Si146": "H147 1.48, H149 1.48, H148 1.56, Si145 2.35", "H147": "Si146 1.48", "H148": "Si146 1.56, Ge8 1.95"}, "loewdin_charges_e": {"Ge8": 0.18, "Si146": 0.44, "H147": -0.07, "H148": -0.07, "mean of all atoms": 0.03}, "gap_eV": {"r²SCAN+rVV10": 0.63, "HSE06-D3(BJ)": 0.97}, "dipole_e_Å": 0.13, "other_bonds_since_the_reactants": "Ge8–H148 formed"}, {"state": "the path's start", "is": "a minimum", "energy_eV": -0.46, "lengths_Å": {"Si146–Ge12": 3.57, "H147–Ge11": 1.93, "Si146–H147": 1.54}}, {"state": "the saddle", "is": "a saddle", "energy_eV": -0.09, "lengths_Å": {"Si146–Ge12": 2.76, "H147–Ge11": 1.69, "Si146–H147": 1.76}, "angles_deg": {"H147–Si146–Ge12": 76, "Si146–H147–Ge11": 128}, "imaginary_wavenumber_per_cm": 197, "stiff_vibrations_per_cm": [1531, 2107, 2134, 2188, 2206, 2216], "bonded_neighbours_Å": {"Ge11": "H147 1.69, Ge23 2.48, Ge27 2.48, Ge12 2.52", "Ge12": "Ge24 2.50, Ge28 2.51, Ge11 2.52, Si146 2.76", "Si146": "H149 1.48, H148 1.50, H147 1.76, Si145 2.34, Ge12 2.76", "H147": "Ge11 1.69, Si146 1.76"}, "loewdin_charges_e": {"Ge11": 0.13, "Ge12": -0.12, "Si146": 0.42, "H147": -0.06, "mean of all atoms": 0.03}, "gap_eV": {"r²SCAN+rVV10": 0.68, "HSE06-D3(BJ)": 1.01}, "dipole_e_Å": -0.01}, {"state": "the path's end", "is": "a minimum", "energy_eV": -1.8, "lengths_Å": {"Si146–Ge12": 2.38, "H147–Ge11": 1.54, "Si146–H147": 3.89}, "stiff_vibrations_per_cm": [2035, 2118, 2182, 2192, 2199, 2214], "bonded_neighbours_Å": {"Ge11": "H147 1.54, Ge27 2.48, Ge23 2.48, Ge12 2.51", "Ge12": "Si146 2.38, Ge28 2.48, Ge24 2.48, Ge11 2.51", "Si146": "H149 1.49, H148 1.49, Si145 2.34, Ge12 2.38", "H147": "Ge11 1.54"}, "loewdin_charges_e": {"Ge11": 0.09, "Ge12": 0.0, "Si146": 0.29, "H147": -0.02, "mean of all atoms": 0.03}, "gap_eV": {"r²SCAN+rVV10": 0.67, "HSE06-D3(BJ)": 1.02}, "dipole_e_Å": -0.01}]}, "structures": {"about": "Positions in Å of the reacting groups and the atoms that hold them, with the vacuum along +z. The slab is periodic in its plane, so two bonded atoms may be printed a cell apart. The minima and saddles are r²SCAN+rVV10's.", "the path's start": "Ge11 9.07 8.11 14.88; Ge12 11.54 8.13 15.60; Ge23 8.23 5.95 14.00; Ge24 12.08 6.21 14.03; Ge27 8.23 10.28 14.04; Ge28 12.08 10.04 14.02; Si145 10.46 6.48 18.58; Si146 8.91 8.15 18.01; H147 8.29 7.87 16.63; H148 7.70 8.17 18.89; H149 9.48 9.52 17.93; H150 9.80 5.55 19.53; H151 10.91 5.72 17.39; H152 11.61 7.12 19.25", "the saddle": "Ge11 8.95 8.11 14.94; Ge12 11.43 8.10 15.40; Ge23 8.22 5.94 14.00; Ge24 12.07 6.15 13.97; Ge27 8.22 10.30 14.02; Ge28 12.09 10.09 14.02; Si145 11.66 6.29 18.32; Si146 10.09 7.94 17.81; H147 8.80 8.04 16.62; H148 8.88 7.70 18.66; H149 10.53 9.32 18.13; H150 11.39 5.57 19.60; H151 11.69 5.26 17.24; H152 12.98 6.95 18.36", "the path's end": "Ge11 8.82 8.12 15.18; Ge12 11.33 8.12 15.23; Ge23 8.24 6.00 14.03; Ge24 12.06 6.12 13.97; Ge27 8.24 10.24 14.03; Ge28 12.07 10.12 13.98; Si145 14.45 7.47 17.46; Si146 12.20 8.11 17.45; H147 8.39 8.12 16.66; H148 11.44 7.11 18.25; H149 12.02 9.45 18.06; H150 15.01 7.41 18.83; H151 14.57 6.12 16.83; H152 15.28 8.42 16.66"}, "run_times": ["relaxations with the learned potential PET-MAD and D3(BJ) (144 atoms): 37 s on 8 vCPUs (AMD EPYC).", "r²SCAN+rVV10 relaxation in our DFT code, with the learned potential PET-MAD choosing the steps, 5 runs (144 to 152 atoms): 73 to 336 s each on 16 vCPUs (AMD EPYC, Intel Xeon).", "r²SCAN+rVV10 single point in our DFT code, with a search for lower electronic states, 8 runs (144 to 152 atoms): 164 to 426 s each on 16 vCPUs (AMD EPYC, Intel Xeon).", "search for the step's paths with the learned potential PET-MAD and D3(BJ), 2 runs (152 to 166 atoms): 1,570 to 4,998 s each on 16 vCPUs (AMD EPYC).", "r²SCAN+rVV10 relaxation of a molecule in our DFT code, with the learned potential PET-MAD choosing the steps (8 atoms): 16 s on 8 vCPUs (AMD EPYC).", "r²SCAN+rVV10 single point of a molecule in our DFT code, with a search for lower electronic states (8 atoms): 25 s on 8 vCPUs (AMD EPYC).", "r²SCAN+rVV10 search for saddles and their ends in our DFT code, with the learned potential PET-MAD choosing the steps (152 atoms): 3,197 s on 16 vCPUs (AMD EPYC).", "rev-vdW-DF2 single point of a molecule in our DFT code, with a search for lower electronic states (8 atoms): 11 s on 8 vCPUs (AMD EPYC).", "RPBE single point of a molecule in our DFT code, with a search for lower electronic states (8 atoms): 6 s on 8 vCPUs (AMD EPYC).", "HSE06-D3(BJ) single point of a molecule in our DFT code, with a search for lower electronic states (8 atoms): 13 s on 8 vCPUs (AMD EPYC).", "rev-vdW-DF2 single point in our DFT code, with a search for lower electronic states (144 atoms): 206 s on 16 vCPUs (AMD EPYC).", "RPBE single point in our DFT code, with a search for lower electronic states (144 atoms): 187 s on 16 vCPUs (AMD EPYC).", "HSE06-D3(BJ) single point in our DFT code, with a search for lower electronic states (144 atoms): 34 s on one H200.", "rev-vdW-DF2 single points on 3 structures in our DFT code, with a search for lower electronic states (152 atoms): 1,144 s on 16 vCPUs (Intel Xeon).", "RPBE single points on 3 structures in our DFT code, with a search for lower electronic states (152 atoms): 451 s on 16 vCPUs (AMD EPYC).", "HSE06-D3(BJ) single points on 3 structures in our DFT code, with a search for lower electronic states (152 atoms): 107 s on one H200.", "r²SCAN+rVV10 force constants by finite differences in our DFT code, 4 runs (144 to 152 atoms): 1,102 to 3,340 s each on 16 vCPUs (AMD EPYC).", "r²SCAN+rVV10 force constants by finite differences in our DFT code (8 atoms): 80 s on 8 vCPUs (AMD EPYC)."]}